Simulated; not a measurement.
{"series": "added HF (1/4 for each (1×1) cell), on H-ended (100) faces of the class: group IV", "what_changes": "the material, and with it the slab's cell and thickness", "about": "These values are gathered from the members' own records, and the series may have further members that aren't given here. A pair of members is compared in the methods that have both. The methods disagree on it if two put it in opposite orders, each by more than any stated margin, and it's otherwise too close to tell if one is within that margin. Signs are counted likewise. A percentage is null where the mean size is within the margin. Agreement between methods doesn't show that they're right.", "quantities": [{"quantity": "the mean energy of HF(g) → HF(surface, split or whole), in eV", "methods_and_checks": ["r²SCAN+rVV10, on the lowest structures that a search on learned potentials and DFT's relaxations found. A mean or a change counts from the starting surface. RPBE, rev-vdW-DF2 and HSE06 are single points on the r²SCAN+rVV10 structures and lattice, and of those only rev-vdW-DF2 has dispersion. The cell keeps the untreated lattice, so a modified layer can be strained. Energies have no zero-point, thermal or spin–orbit terms, and none is a barrier. Against measurements, r²SCAN+rVV10 overbound atoms on metals by a mean 12% of their bonds (28% for halogens), where RPBE erred by 5%, and its shifts of levels were off by 38%. Both missed our marks. No binding energy was checked on a semiconductor."], "members": [{"member": "Ge(100)-(2×1), with one H on each dimer atom, at 1.6 per nm²", "note": "Back bonds broken in the cell: 2. Added atoms that lie beneath a neighbour: 0. Still whole: 0 of the 2 HF.", "r²SCAN+rVV10": -0.55, "RPBE": -0.12, "rev-vdW-DF2": -0.43, "HSE06": -0.26}, {"member": "Si(100)-(2×1), with one H on each dimer atom, at 1.7 per nm²", "note": "Back bonds broken in the cell: 2. Added atoms that lie beneath a neighbour: 0. Still whole: 0 of the 2 HF.", "r²SCAN+rVV10": -1.45, "RPBE": -0.89, "rev-vdW-DF2": -1.33, "HSE06": -1.14}, {"member": "Si₀.₅Ge₀.₅(100)-(2×1), with one H on each dimer atom, at 1.6 per nm²", "note": "Back bonds broken in the cell: 2. Added atoms that lie beneath a neighbour: 0. Still whole: 0 of the 2 HF.", "r²SCAN+rVV10": -1.35, "RPBE": -0.81, "rev-vdW-DF2": -1.2, "HSE06": -1.04}, {"member": "diamond(100)-(2×1), with one H on each dimer atom, at 4.0 per nm²", "note": "Back bonds broken in the cell: 1. Added atoms that lie beneath a neighbour, other than H on N, O or a halogen: 0. Still whole: 3 of the 4 HF. A whole HF that only dispersion holds didn't count, and might be lower.", "r²SCAN+rVV10": -0.1, "RPBE": 0.28, "rev-vdW-DF2": -0.02, "HSE06": 0.09}], "agreement": {"margin": 0.03, "all methods": {"on_each_member's_sign": {"agree": 3, "disagree": 1}, "on_each_pair's_order": {"agree": 6, "disagree": 0}}, "RPBE against r²SCAN+rVV10": {"on_each_member's_sign": {"agree": 3, "disagree": 1}, "on_each_pair's_order": {"agree": 6, "disagree": 0}, "mean_difference": 0.478, "mean_absolute_difference_as_percent_of_the_mean_size": 55.4, "mean_absolute_difference_in_changes_between_members_as_percent_of_their_mean_size": 13.4}, "rev-vdW-DF2 against r²SCAN+rVV10": {"on_each_member's_sign": {"agree": 3, "disagree": 0, "too_close_to_tell": 1}, "on_each_pair's_order": {"agree": 6, "disagree": 0}, "mean_difference": 0.118, "mean_absolute_difference_as_percent_of_the_mean_size": 13.6, "mean_absolute_difference_in_changes_between_members_as_percent_of_their_mean_size": 4.3}, "HSE06 against r²SCAN+rVV10": {"on_each_member's_sign": {"agree": 3, "disagree": 1}, "on_each_pair's_order": {"agree": 6, "disagree": 0}, "mean_difference": 0.275, "mean_absolute_difference_as_percent_of_the_mean_size": 31.9, "mean_absolute_difference_in_changes_between_members_as_percent_of_their_mean_size": 7.8}}}, {"quantity": "the rise of the vacuum level over the slab's inside, in eV", "methods_and_checks": ["r²SCAN+rVV10, on the lowest structures that a search on learned potentials and DFT's relaxations found. A mean or a change counts from the starting surface. RPBE, rev-vdW-DF2 and HSE06 are single points on the r²SCAN+rVV10 structures and lattice, and of those only rev-vdW-DF2 has dispersion. The cell keeps the untreated lattice, so a modified layer can be strained. Energies have no zero-point, thermal or spin–orbit terms, and none is a barrier. Against measurements, r²SCAN+rVV10 overbound atoms on metals by a mean 12% of their bonds (28% for halogens), where RPBE erred by 5%, and its shifts of levels were off by 38%. Both missed our marks. No binding energy was checked on a semiconductor. A rebuilt layer's shift of levels depends on the structure that its search ended in, which all the methods share. In 76 such layers a second search moved it by a mean 22% (0.24 eV) in r²SCAN+rVV10, and by up to 2 eV, with a change of sign. It moved 78 plain overlayers' shifts by a mean 4%, and seven of those by 0.05 to 0.5 eV."], "members": [{"member": "Ge(100)-(2×1), with one H on each dimer atom, at 1.6 per nm²", "r²SCAN+rVV10": 0.36, "RPBE": 0.33, "rev-vdW-DF2": 0.34, "HSE06": 0.38}, {"member": "Si(100)-(2×1), with one H on each dimer atom, at 1.7 per nm²", "r²SCAN+rVV10": 0.22, "RPBE": 0.2, "rev-vdW-DF2": 0.21, "HSE06": 0.24}, {"member": "Si₀.₅Ge₀.₅(100)-(2×1), with one H on each dimer atom, at 1.6 per nm²", "r²SCAN+rVV10": 0.2, "RPBE": 0.18, "rev-vdW-DF2": 0.19, "HSE06": 0.22}, {"member": "diamond(100)-(2×1), with one H on each dimer atom, at 4.0 per nm²", "r²SCAN+rVV10": 0.83, "RPBE": 0.81, "rev-vdW-DF2": 0.8, "HSE06": 0.86}], "agreement": {"margin": 0.03, "all methods": {"on_each_member's_sign": {"agree": 4, "disagree": 0}, "on_each_pair's_order": {"agree": 5, "disagree": 0, "too_close_to_tell": 1}}, "RPBE against r²SCAN+rVV10": {"on_each_member's_sign": {"agree": 4, "disagree": 0}, "on_each_pair's_order": {"agree": 5, "disagree": 0, "too_close_to_tell": 1}, "mean_difference": -0.0225, "mean_absolute_difference_as_percent_of_the_mean_size": 5.6, "mean_absolute_difference_in_changes_between_members_as_percent_of_their_mean_size": 1.5}, "rev-vdW-DF2 against r²SCAN+rVV10": {"on_each_member's_sign": {"agree": 4, "disagree": 0}, "on_each_pair's_order": {"agree": 5, "disagree": 0, "too_close_to_tell": 1}, "mean_difference": -0.0175, "mean_absolute_difference_as_percent_of_the_mean_size": 4.3, "mean_absolute_difference_in_changes_between_members_as_percent_of_their_mean_size": 3.4}, "HSE06 against r²SCAN+rVV10": {"on_each_member's_sign": {"agree": 4, "disagree": 0}, "on_each_pair's_order": {"agree": 5, "disagree": 0, "too_close_to_tell": 1}, "mean_difference": 0.0225, "mean_absolute_difference_as_percent_of_the_mean_size": 5.6, "mean_absolute_difference_in_changes_between_members_as_percent_of_their_mean_size": 1.5}}}]}